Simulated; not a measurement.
{"formula": "Fe2SbS3", "space_group": "Pm", "property": "Mössbauer parameters", "of": {"nucleus": "121Sb"}, "method": {"name": "r²SCAN", "program": "dft", "known_error": "In our tests its isomer shifts missed 16 measured ones by 0.5 mm/s on average, and its quadrupole couplings missed 83 measured ones of various elements, three of them Sb's, by 10% in the median."}, "notes": ["The parameters are for atoms at rest. Velocities are for the γ ray of 37.13 keV. The coupling is eQVzz, for the ground level's tabulated quadrupole moment Q of −543 mb (Stone, IAEA, INDC(NDS)-0833, 2021).", "The hyperfine field rests on the calculated magnetic order, leaves out its orbital and dipolar parts, and isn't given as a value. At Sb in Pd₂MnSb it was 15% too large (Phys. Rev. C 13, OSTI 7362589).", "The isomer shift is against InSb, from the density at the nucleus by a straight line that is fitted to the measured shifts of 16 sites. In our tests that line put InSb itself at +0.47 mm/s, and not at zero. How well it ranks similar crystals hasn't been tested.", "Spin–orbit coupling is left out, which can move the gradients at and beside Sb. In our tests it moved some heavy elements' by next to nothing, and Bi's in Bi₂Se₃ by over half.", "The gradients are those of the magnetic state, whose order, uneven filling of the orbitals or slight distortion can give a site a gradient or an asymmetry that the structure's symmetry forbids.", "Where the asymmetry is near 1, the signs and Vzz's axis say little.", "The remaining notes are on the crystal's structure and ground state.", "Without a U, r²SCAN can turn an insulating sulfide or selenide with moments into a metal, as r²SCAN did GaV₄S₈ in our tests, though most such metals had no gap in HSE06 either.", "r²SCAN can give a metal moments that are too large, or that the real one lacks, and can choose the wrong order."], "values": {"sites": {"Sb": {"isomer_shift_mm_per_s": -1.39, "quadrupole_coupling_mm_per_s": 13.07, "Vzz_1e21_V_per_m2": -29.8, "asymmetry": 0.9, "Vzz_axis": "towards a neighbouring Fe", "contact_hyperfine_field_T": null}}}, "structure": {"cell": {"a": 4.976, "b": 3.368, "c": 5.758, "beta": 96.04}, "sites": [["Fe", "1a", 0, 0, 0], ["Fe", "1b", 0.4584, 0.5, 0.5345], ["Sb", "1a", 0.7802, 0, 0.3724], ["S", "1a", 0.1931, 0, 0.661], ["S", "1b", 0.2474, 0.5, 0.1655], ["S", "1b", 0.7223, 0.5, 0.8699]], "relaxed_in": "r²SCAN", "starting_structure": "a calculated one from the Open Quantum Materials Database"}, "ground_state": {"method": "r²SCAN", "program": "dft", "energy_above_hull_meV_per_atom": 146, "magnetic_order": "antiferromagnetic"}, "notes_on_the_results": {"notes": ["At Sb the calculation gives a contact hyperfine field of size 7.2 T.", "By Löwdin's projections, Sb's valence shell holds 1.70 s and 3.01 p electrons, of which the p orbital along the axis of Vzz holds 1.18 electrons, and the two across it 0.92 each on average. These counts move charge from anions to cations, so they compare only between sites with like neighbours, and to about 0.03 electron. In our tests such counts followed large changes of a gradient, but not always those of about 10%. In a few test crystals an s electron was worth about −19 mm/s of shift, and a p electron +1."]}, "run_times": {"this_property": ["r²SCAN single point with electric field gradients, 2 runs (12 atoms, spin-polarised): 54 s (448 k-points) and 93 s (936 k-points) on 16 vCPUs (Intel Xeon).", "r²SCAN single point (12 atoms, 448 k-points, spin-polarised): 48 s on 16 vCPUs (AMD EPYC).", "Together these used 52 vCPU-minutes."]}}